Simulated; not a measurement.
{"formula": "C10H10Br4Cl2N2O2U", "space_group": "P-1", "property": "spin–orbit splittings at the band edges", "method": {"name": "r²SCAN with spin–orbit coupling", "program": "dft", "known_error": "In our tests on 11 semiconductors with no atom heavier than tellurium, r²SCAN's split-off energies were typically 5% under the measured ones (in Carrier and Wei, arXiv:cond-mat/0403409), while its gaps are usually too narrow, and its spin splittings have had only one test against measurement (Sakano et al., arXiv:1205.3005)."}, "notes": ["The bands, and so the gap, were made self-consistent with spin–orbit coupling, with no atom moved.", "The crystal has an inversion, which with time reversal keeps every level twofold, so no band's spins are split.", "Coordinates of k are in the reciprocal axes of the conventional cell.", "The remaining notes are on the crystal's structure and ground state.", "In a crystal of molecules, the gap in r²SCAN+rVV10 was typically 35 to 45% narrower than by G₀W₀ in our tests.", "With spin–orbit coupling a gap in r²SCAN+rVV10 is usually too narrow, so it needn't be nearer the real one than the gap without."], "structure": {"cell": {"a": 6.937, "b": 8.105, "c": 9.148, "alpha": 89.42, "beta": 73.84, "gamma": 71.41}, "sites": [["N", "2i", 0.4613, 0.7453, 0.2147], ["H", "2i", 0.1167, 0.7486, 0.5524], ["H", "2i", 0.2558, 0.9496, 0.3717], ["H", "2i", 0.3314, 0.4635, 0.9389], ["H", "2i", 0.454, 0.6823, 0.7737], ["H", "2i", 0.4862, 0.1699, 0.8564], ["U", "1a", 0, 0, 0], ["C", "2i", 0.2357, 0.698, 0.4439], ["C", "2i", 0.3104, 0.8095, 0.347], ["C", "2i", 0.3216, 0.5197, 0.3997], ["C", "2i", 0.4537, 0.4261, 0.8304], ["C", "2i", 0.4778, 0.4561, 0.261], ["O", "2i", 0.1929, 0.7986, 0.0125], ["Br", "2i", 0.214, 0.1847, 0.1241], ["Br", "2i", 0.2452, 0.0174, 0.7029], ["Cl", "2i", 0.2424, 0.3744, 0.5186]], "relaxed_in": "r²SCAN+rVV10", "starting_structure": "a measured one from the Crystallography Open Database"}, "values": {"r²SCAN_gap_without_the_coupling_eV": 2.35, "r²SCAN_gap_with_the_coupling_eV": 2.12, "valence_top_at": "near k = (0.08, −0.25, 0.25)", "conduction_bottom_at": "zone-boundary point k = (0, 0.5, −0.5)", "valence_spin_splitting_meV": 0, "valence_spin_splitting_coefficient_α_eV_Å": 0, "conduction_spin_splitting_meV": 0, "conduction_spin_splitting_coefficient_α_eV_Å": 0}, "ground_state": {"method": "r²SCAN+rVV10", "program": "dft", "energy_above_hull_meV_per_atom": 193, "magnetic_order": "none"}, "notes_on_the_results": {"notes": ["Without the coupling, neither edge is a threefold level that lies clear of the other bands, so no split-off energy is given."]}, "run_times": {"this_property": ["r²SCAN single point, 2 runs (31 atoms): 5 s (24 k-points) and 22 s (90 k-points) on 16 vCPUs.", "r²SCAN single point with band energies, 3 runs (31 atoms, 24 k-points): from 14 s (bands at 52 k-points) to 22 s (bands at 94 k-points) on 16 vCPUs (Intel Xeon), summing to 51 s.", "r²SCAN+SOC single point with band energies (31 atoms, 24 k-points, with a search for the band edges over many further k-points): 24 s on 16 vCPUs (Intel Xeon).", "Together these used 27 vCPU-minutes."]}}